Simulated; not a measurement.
{"formula": "MnMoS4", "space_group": "Cmm2", "property": "band gap", "method": {"name": "HSE06, without phonons or spin–orbit coupling", "program": "dft", "known_error": "In our tests on 44 magnetic insulators of 3d metals, HSE06 missed the measured gap, mostly an edge of absorption, by 0.7 eV on average, and was usually too wide."}, "notes": ["Whether the gap is direct is judged in the zone of the magnetic cell, which is twice as large as the crystal's primitive cell and folds its bands.", "The remaining notes are on the crystal's structure and ground state.", "r²SCAN+rVV10 can choose the wrong magnetic order, or give one to a crystal that really has none."], "caution": "Some of these results are doubtful; see the notes after them.", "structure": {"cell": {"a": 3.231, "b": 12.236, "c": 5.384}, "sites": [["Mn", "2a", 0, 0, 0], ["Mo", "2b", 0, 0.5, 0.4942], ["S", "4e", 0, 0.1227, 0.6728], ["S", "4e", 0, 0.3798, 0.1503]], "relaxed_in": "r²SCAN+rVV10", "starting_structure": "a calculated one from the Open Quantum Materials Database"}, "values": {"band_gap_eV": 0.23, "gap_type": "indirect", "least_direct_gap_eV": 0.72}, "ground_state": {"method": "r²SCAN+rVV10", "program": "dft", "energy_above_hull_meV_per_atom": 188, "band_gap_eV": 0.12, "magnetic_order": "antiferromagnetic"}, "notes_on_the_results": {"notes": ["HSE06 can hold up moments and open a false gap in a compound of a 4d or 5d metal that is really a metal, as many ruthenates and molybdates are.", "The remaining notes are on the crystal's structure and ground state.", "Calculated moments can open a gap as narrow as this crystal's in one that is really a metal, as r²SCAN's do in TaSe₂, though a real gap may also be wider."]}, "run_times": {"this_property": ["HSE06 single point with band energies, 5 runs (12 atoms, 30 k-points, spin-polarised): from 29 s to 40 s (both of those: bands at 10 k-points) on 16 vCPUs (AMD EPYC), summing to 2.8 min.", "PBEsol+U single point, 6 runs (12 atoms, 18 k-points, spin-polarised): 7 to 29 s each on 4 vCPUs, summing to 2.1 min.", "PBEsol+U search for the lowest filling of the orbitals (12 atoms, 18 k-points, spin-polarised, light settings): 48 s on 4 vCPUs (Intel Xeon).", "Together these used 57 vCPU-minutes."]}}